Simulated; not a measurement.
{"formula": "Rb2K2PdO4", "space_group": "C2/m", "property": "magnetic ground state among collinear orders", "method": {"name": "r²SCAN", "program": "dft", "known_error": "On insulators without a U in our tests, it told rightly whether a magnet has a net moment or is an antiferromagnet in 124 of 135, missed measured ordered moments by 0.4 μB on average, and gave an order to 9 of 22 that really have none. Its competing phases and elements may have used any of our builds. Put on one zero, their energies agreed within 0.13 meV per atom in nine of ten, but about one magnetic run in fifty ended in another state."}, "notes": ["The moments are spins alone, and a site's is that within a sphere whose radius is about 0.4 of its atom's shortest bond."], "caution": "Some of these results are doubtful; see the notes after them.", "values": {"magnetic_order": "antiferromagnetic", "kind_of_order_is_decided_in_this_method": false, "net_moment_μB_per_formula_unit": 0.0, "site_moments_μB": {"Pd": [0.66, -0.66], "O": [0.34, -0.34, 0.19, -0.19]}, "list_of_orders": [{"order": "parallel spins", "energy_meV_per_magnetic_atom": 0}, {"order": "spins opposed in none of the Pd–Pd pairs at 5.73 Å and all at 5.97 Å", "energy_meV_per_magnetic_atom": 10.7}, {"order": "spins opposed in 1/4 of the Pd–Pd pairs at 5.73 Å and half at 5.97 Å", "energy_meV_per_magnetic_atom": 11.0}, {"order": "the ground state's order (spins opposed in half of the Pd–Pd pairs at 5.73 Å and none at 5.97 Å)", "energy_meV_per_magnetic_atom": 13.0}, {"order": "spins opposed in all of the Pd–Pd pairs at 5.73 Å and all at 5.97 Å", "energy_meV_per_magnetic_atom": 24}]}, "structure": {"cell": {"a": 9.489, "b": 6.432, "c": 5.985, "beta": 106}, "sites": [["Rb", "4i", 0.3808, 0, 0.1632], ["K", "4i", 0.1902, 0, 0.5927], ["Pd", "2a", 0, 0, 0], ["O", "8j", 0.11, 0.2128, 0.2062]], "relaxed_in": "r²SCAN", "starting_structure": "a calculated one, made by putting other elements into a structure from the Materials Project or the Crystallography Open Database and relaxing it with the learned potential PET-OMat"}, "ground_state": {"method": "r²SCAN", "program": "dft", "energy_above_hull_meV_per_atom": 36}, "notes_on_the_results": {"notes": ["By their coarse meshes of k-points, the list's energies can be several meV off.", "The magnetic order is undecided, since the lowest states are too close to rank with confidence. One of them has a net moment of 2.0 μB per formula unit, and the values are for another. Spins are opposed in half of the Pd–Pd pairs at 5.73 Å and in none at 5.98 Å. The spins form alternating (110) layers, 5.3 Å apart.", "This is the lowest state found from eight collinear starts. The list's distances and energies, per Pd, are from rougher runs with fewer k-points, on the structure to which parallel spins first relaxed. With the two compared states relaxed and with the full k-points, this state lies 0.5 meV per Pd below parallel spins. The list leaves out further states, from +15.9 up.", "Parallel spins gain 14.5 meV per Pd by a distortion that changes the crystal's symmetry, to which an opposed order led, and the comparison allows for that.", "In its magnetic order, a distortion shifts atoms by up to 0.06 Å, which is averaged out in the structure that is given. Before that averaging, Pd has 4 O (2 at 1.91 and 2 at 1.97 Å).", "Without a U, the gap in r²SCAN of a compound with moments on an open d shell can be several times too narrow."]}}